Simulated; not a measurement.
{"formula": "TiZn3", "space_group": "Pmmn", "property": "plasma frequency and Fermi velocity", "method": {"name": "r²SCAN", "program": "The DFT code and BoltzTraP2 26.3.1", "known_error": "In our tests on 28 metals, its plasma frequencies missed the measured ones by 13% in the median and were mostly too high, most of all in the magnets Fe and FeSn, at 1.7 and 2.6 times the measured."}, "notes": ["BoltzTraP2 interpolated the bands from 4826 irreducible k-points. The sums over the Fermi surface are at 300 K, without spin–orbit coupling. The plasma frequency is Drude's, unscreened. All electrons are taken to have one mean free path λ, which isn't calculated. Correlations that make electrons heavier are left out.", "These are the figures of the magnetic order that is given, and can change much with that order."], "caution": "The crystal's structure or ground state is in some doubt; see the notes after the results.", "structure": {"origin_choice": 2, "cell": {"a": 4.065, "b": 5.345, "c": 5.435}, "sites": [["Ti", "2a", 0.25, 0.25, 0.1019], ["Zn", "2b", 0.25, 0.75, 0.2249], ["Zn", "4e", 0.25, 0.5056, 0.6485]], "relaxed_in": "r²SCAN", "starting_structure": "a calculated one from the Open Quantum Materials Database"}, "values": {"plasma_frequency_eV": 3.17, "rms_fermi_velocity_1e5_m_per_s": 3.16, "resistivity_times_mean_free_path_1e-16_ohm_m2": 16.7, "lowest_plasma_frequency_eV": 2.76, "highest_plasma_frequency_eV": 3.43, "resistivity_times_mean_free_path_along_best_axis_1e-16_ohm_m2": 15.4, "resistivity_times_mean_free_path_along_worst_axis_1e-16_ohm_m2": 19.6}, "ground_state": {"method": "r²SCAN", "program": "dft", "energy_above_hull_meV_per_atom": 62, "magnetic_order": "antiferromagnetic"}, "notes_on_the_results": {"notes": ["The plasma frequency is 3.43 eV along c, 3.29 along b and 2.76 along a, with a root mean square of 3.17. On their own k-mesh, these sums have 0.57 states per eV and atom at the Fermi level.", "The resistivity times λ is 15.4 × 10⁻¹⁶ Ω m² along c, 15.8 along b and 19.6 along a, with a harmonic mean of 16.7.", "The remaining notes are on the crystal's structure and ground state.", "Another structure of this formula, a measured one (COD 1527931) in space group Pm-3m, lies 61 meV per atom below the crystal.", "DFT often gives a metal weak moments that the real one lacks, so this one's may not be real."]}, "run_times": {"this_property": ["r²SCAN single point with band energies, 15 runs (16 atoms, 392 k-points, spin-polarised): from 55 s (bands at 250 k-points) to 3.1 min (bands at 320 k-points) on 16 vCPUs (Intel Xeon), summing to 28 min.", "BoltzTraP2, band interpolation and Boltzmann transport, 4 runs (16 atoms, 20 bands): from 4 s (92 irreducible k-points) to 18 s (1,786 irreducible k-points) on 4 vCPUs (Intel Xeon), summing to 33 s.", "BoltzTraP2, band interpolation and Boltzmann transport (16 atoms, 20 bands, 4,826 irreducible k-points): 86 s on 32 vCPUs (AMD EPYC).", "Together these used 8.2 vCPU-hours."]}}